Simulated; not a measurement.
{"material": "amorphous SiO₂/largely crystalline HfO₂ with an oxide layer of 50% Ce and 50% Sn", "family": "dipole layers between amorphous silica and largely crystalline hafnia", "design": {"dopant": "Sn", "codopant": "Ce", "share": 50}, "added_cations_1e14_per_cm2": {"Ce": 3.63, "Sn": 3.63}, "method": "Learned potentials made this structure. NEP89 quenched the two films, and PET-MAD relaxed them, and then, with every mass set to 25 u, melted the middle of the stack at 5000 K, held it at 3200 K for 4.5 ps, cooled it to 1400 K in 9 ps and then to 100 K, and relaxed it. r²SCAN at 500 eV (PAW, Γ point, dipole correction) then relaxed it for up to 12 steps, towards 0.12 eV/Å. Atoms tagged 0 stayed where the potentials put them, and those tagged 2 moved as one body. The undoped stacks' and crystalline oxides' values were calculated beforehand in the DFT code, with the same PAW files. A threshold shift is the vacuum step of a blank, which is the same stack with a layer of HfO₂, less this stack's.", "check_against_measurements": "This method missed its check: for six elements, differences between mean shifts were 0.32 V off, where 0.25 was allowed and predicting no change gives 0.44. That supports a large change's direction, and not its size. The other quantities are unchecked. No measured shift was compared for Ce. No measured shift was compared for Sn.", "limits": "There is no silicon channel, gate metal or fixed charge, and the layer was put at the interface by hand. The potentials have no explicit long-range electrostatics. PET-MAD's energies favour large dipoles more than r²SCAN's do, so it probably exaggerates differences between layers. The slab's free faces can set its gap. The melt's height is fixed by an assumed volume for each oxide, which the added thickness mostly repeats.", "note": "This is one small glass. Its step scatters from glass to glass by 0.6 to 1.2 V, depending on the layer, so only the mean of many is a prediction. A state's shares are as the DFT code divides it among the atoms, and another division would give other shares.", "zero_of_the_shifts": "The blank only adds HfO₂ to HfO₂, which should shift nothing, yet its vacuum step lies 0.26 ± 0.05 V from that of the stack with no layer, for an unknown cause. So the zero of these shifts is unsure by about that much, and those from the blank were mostly more negative than the measured ones.", "threshold_shift_of_all_cells_V": {"mean": -0.331, "standard_error": 0.055, "cells": 119, "mean_from_the_stack_with_no_layer": -0.073}, "r2SCAN": {"vacuum_step_hafnia_less_silica_eV": -0.912, "slab_gap_eV": 1.365, "highest_filled_state_shares": {"O": 0.95, "Si": 0.0, "Hf": 0.05, "Sn": 0.0, "Ce": 0.0}, "lowest_empty_state_shares": {"O": 0.03, "Si": 0.0, "Hf": 0.0, "Sn": 0.0, "Ce": 0.96}, "threshold_shift_V": -0.943, "largest_force_left_eV_per_angstrom": 0.175, "dopants": {"Ce": {"effective_coordination_number": 4.04, "oxygen_bond_angstrom": 2.188, "share_of_its_oxygens_on_Si": 0.31, "share_of_its_oxygens_on_Hf": 0.5}, "Sn": {"effective_coordination_number": 4.48, "oxygen_bond_angstrom": 2.006, "share_of_its_oxygens_on_Si": 0.35, "share_of_its_oxygens_on_Hf": 0.47}}, "Si_O_Si_bridges": 41, "oxygens_on_one_Si": 14, "O_O_bonds": 0}, "structure_from_the_learned_potentials": {"cell_angstrom": [10.5, 10.5, 29.0], "elements": "O O O O O O O O O O Si O O Si O Si O Si Si Si O O Si O Si Si O O O O O O O O O Si Si Si Si O O O O Si Si Si Si O O O O O O Si O Si Si Si O Si Si O O O Si O O O O O O O Hf O O Hf O O O Hf Hf O Hf O Hf Hf Hf Hf O Hf O O Hf O O O Hf Hf Hf O O O O O O O O O O O O Hf Hf O Hf Hf O O O Hf O O Hf O O O O O Hf O O O O O O Hf O O Hf O O O O Hf O O O O O O O Sn Ce O Sn O O Ce Ce Ce O Sn Sn O O O O O", "tags": "000000101001100110010111001110000001011111110011010100101011101010111111111211222211112211212122112222211112221211221211111121212122122122112222111111111111111111111111", "positions_angstrom": [[5.554, 1.892, 5.991], [6.562, 4.452, 5.483], [10.26, 9.547, 7.428], [0.335, 1.472, 8.547], [4.855, 10.169, 7.356], [3.696, 0.195, 5.015], [8.646, 5.575, 10.739], [0.95, 10.071, 5.102], [8.111, 8.266, 10.553], [6.982, 8.707, 7.456], [5.445, 3.518, 6.285], [4.76, 4.496, 19.498], [4.668, 1.275, 11.492], [2.313, 3.588, 5.919], [0.058, 5.784, 7.694], [3.571, 7.208, 9.44], [8.94, 4.633, 15.909], [0.138, 5.9, 6.08], [1.889, 1.726, 8.151], [1.833, 9.254, 10.831], [4.656, 7.613, 8.261], [2.906, 8.632, 9.8], [0.47, 6.942, 11.904], [8.125, 3.717, 9.244], [2.177, 0.62, 5.475], [10.296, 10.442, 8.757], [5.793, 0.999, 13.717], [2.394, 0.068, 11.56], [9.723, 3.197, 11.526], [8.821, 9.131, 5.398], [3.919, 3.954, 5.827], [5.776, 3.847, 7.875], [0.394, 7.495, 5.73], [2.238, 0.575, 7.083], [6.264, 9.827, 5.215], [5.684, 0.188, 12.317], [7.304, 8.705, 5.843], [3.094, 1.413, 11.037], [0.852, 5.828, 9.107], [9.426, 7.164, 12.503], [8.725, 0.005, 9.338], [6.159, 5.431, 9.875], [4.238, 6.675, 10.827], [10.41, 3.955, 15.562], [7.601, 5.665, 5.925], [6.919, 4.729, 8.679], [1.949, 8.014, 15.122], [1.133, 5.562, 12.39], [7.612, 5.646, 7.548], [2.458, 6.127, 8.898], [9.173, 5.46, 5.479], [1.442, 8.238, 12.008], [2.057, 3.175, 7.466], [10.387, 9.056, 5.886], [0.598, 9.73, 9.931], [5.102, 0.3, 5.871], [5.508, 5.78, 11.307], [5.566, 8.991, 8.221], [0.344, 4.395, 9.69], [7.581, 9.776, 10.246], [9.318, 4.146, 10.289], [7.103, 7.134, 5.388], [0.711, 5.408, 15.461], [1.957, 2.213, 5.053], [8.192, 6.938, 11.458], [1.336, 4.87, 5.569], [6.067, 9.583, 9.623], [5.091, 4.596, 12.281], [2.494, 2.668, 11.878], [6.583, 3.332, 14.521], [2.864, 1.61, 9.445], [7.152, 0.114, 11.578], [2.674, 4.954, 15.882], [2.577, 4.724, 17.917], [8.294, 6.979, 20.298], [1.281, 7.25, 22.453], [3.15, 7.312, 18.436], [4.704, 9.715, 19.814], [8.28, 5.885, 23.928], [10.031, 4.585, 23.557], [4.783, 2.001, 22.456], [4.783, 5.882, 23.925], [9.975, 5.585, 19.836], [10.116, 1.721, 18.464], [1.212, 3.11, 18.578], [8.334, 8.364, 18.678], [6.529, 9.834, 23.555], [6.534, 4.589, 23.556], [0.365, 6.902, 10.227], [6.468, 0.435, 19.873], [6.529, 8.362, 22.163], [1.008, 3.174, 16.482], [1.28, 2.0, 22.457], [1.252, 6.999, 20.24], [1.28, 8.69, 23.978], [8.279, 0.632, 23.932], [4.967, 8.25, 18.492], [10.09, 0.336, 19.906], [10.029, 9.836, 23.556], [3.032, 3.111, 22.171], [10.031, 3.112, 22.169], [8.278, 8.691, 23.975], [4.784, 3.442, 23.982], [4.868, 8.944, 16.483], [3.099, 2.101, 18.384], [2.622, 9.993, 18.026], [9.965, 6.935, 18.273], [4.777, 0.632, 23.928], [10.031, 8.361, 22.166], [3.031, 8.363, 22.166], [1.251, 8.033, 16.594], [8.28, 7.25, 22.45], [3.006, 5.722, 19.75], [4.612, 1.462, 16.115], [4.78, 7.25, 22.451], [3.032, 4.585, 23.558], [1.334, 1.78, 20.308], [1.282, 5.881, 23.926], [2.731, 3.796, 14.257], [6.54, 5.604, 19.806], [6.678, 6.696, 12.1], [6.828, 4.272, 17.85], [1.249, 8.333, 18.633], [0.611, 7.771, 14.269], [8.282, 3.442, 23.982], [4.775, 1.664, 20.406], [10.028, 5.833, 21.97], [1.311, 4.503, 20.082], [8.281, 1.999, 22.457], [8.535, 8.522, 16.573], [1.28, 3.439, 23.985], [3.023, 0.584, 21.971], [4.679, 4.251, 16.252], [3.031, 5.834, 21.971], [10.026, 0.583, 21.972], [3.042, 0.571, 19.864], [4.78, 8.69, 23.979], [6.528, 0.584, 21.971], [8.375, 2.871, 18.533], [6.588, 7.036, 18.351], [1.278, 0.631, 23.93], [6.532, 5.834, 21.968], [6.534, 3.112, 22.168], [3.029, 9.837, 23.556], [8.187, 1.835, 16.608], [6.853, 6.485, 15.214], [10.064, 9.466, 18.439], [9.948, 4.196, 18.364], [6.706, 9.666, 18.202], [8.217, 1.751, 20.244], [10.332, 3.176, 14.156], [0.901, 3.622, 12.596], [5.498, 7.963, 14.313], [8.168, 4.431, 20.035], [4.804, 3.114, 18.001], [3.114, 6.825, 15.089], [2.681, 9.458, 14.794], [4.71, 2.972, 13.714], [9.603, 7.108, 15.703], [6.919, 0.412, 16.079], [6.964, 9.276, 14.603], [6.881, 4.657, 15.897], [3.474, 10.399, 16.327], [5.054, 9.225, 12.597], [4.839, 6.926, 20.304], [6.32, 1.806, 18.333], [1.399, 9.744, 20.144], [8.259, 9.756, 20.173]]}, "structure_after_r2SCAN": {"cell_angstrom": [10.5, 10.5, 29.0], "elements": "O O O O O O O O O O Si O O Si O Si O Si Si Si O O Si O Si Si O O O O O O O O O Si Si Si Si O O O O Si Si Si Si O O O O O O Si O Si Si Si O Si Si O O O Si O O O O O O O Hf O O Hf O O O Hf Hf O Hf O Hf Hf Hf Hf O Hf O O Hf O O O Hf Hf Hf O O O O O O O O O O O O Hf Hf O Hf Hf O O O Hf O O Hf O O O O O Hf O O O O O O Hf O O Hf O O O O Hf O O O O O O O Sn Ce O Sn O O Ce Ce Ce O Sn Sn O O O O O", "tags": "000000101001100110010111001110000001011111110011010100101011101010111111111211222211112211212122112222211112221211221211111121212122122122112222111111111111111111111111", "positions_angstrom": [[5.554, 1.892, 5.991], [6.562, 4.452, 5.483], [10.26, 9.547, 7.428], [0.335, 1.472, 8.547], [4.855, 10.169, 7.356], [3.696, 0.195, 5.015], [8.671, 5.663, 10.72], [0.95, 10.071, 5.102], [8.16, 8.38, 10.531], [6.982, 8.707, 7.456], [5.445, 3.518, 6.285], [4.624, 5.46, 19.579], [4.663, 1.53, 11.432], [2.313, 3.588, 5.919], [0.058, 5.784, 7.694], [3.56, 7.261, 9.434], [8.73, 5.107, 16.005], [0.138, 5.9, 6.08], [1.889, 1.726, 8.151], [1.86, 9.338, 10.823], [4.656, 7.613, 8.261], [2.883, 8.693, 9.754], [0.476, 7.051, 11.795], [8.131, 3.755, 9.301], [2.177, 0.62, 5.475], [10.296, 10.442, 8.757], [6.047, 1.558, 13.486], [2.459, 0.139, 11.542], [9.775, 3.322, 11.61], [8.821, 9.131, 5.398], [3.919, 3.954, 5.827], [5.776, 3.847, 7.875], [0.394, 7.495, 5.73], [2.238, 0.575, 7.083], [6.264, 9.827, 5.215], [5.788, 0.56, 12.234], [7.304, 8.705, 5.843], [3.07, 1.539, 11.056], [0.857, 5.864, 9.095], [9.474, 7.278, 12.447], [8.715, 0.055, 9.255], [6.139, 5.451, 9.863], [4.259, 6.806, 10.828], [10.218, 4.588, 15.549], [7.601, 5.665, 5.925], [6.919, 4.729, 8.679], [1.744, 8.604, 15.055], [1.173, 5.71, 12.299], [7.612, 5.646, 7.548], [2.467, 6.15, 8.92], [9.173, 5.46, 5.479], [1.476, 8.309, 12.0], [2.057, 3.175, 7.466], [10.387, 9.056, 5.886], [0.577, 9.788, 9.977], [5.102, 0.3, 5.871], [5.544, 5.925, 11.285], [5.566, 8.991, 8.221], [0.353, 4.454, 9.713], [7.585, 9.858, 10.186], [9.336, 4.211, 10.334], [7.103, 7.134, 5.388], [0.483, 6.037, 15.318], [1.957, 2.213, 5.053], [8.228, 7.041, 11.42], [1.336, 4.87, 5.569], [6.061, 9.592, 9.62], [5.105, 4.79, 12.32], [2.458, 2.731, 11.995], [6.366, 3.608, 14.868], [2.832, 1.706, 9.468], [7.197, 0.316, 11.446], [2.46, 5.474, 15.846], [2.44, 5.618, 17.906], [8.175, 7.919, 20.268], [1.16, 8.196, 22.417], [3.0, 8.248, 18.517], [4.557, 10.666, 19.782], [8.16, 6.83, 23.893], [9.91, 5.531, 23.522], [4.663, 2.947, 22.42], [4.663, 6.827, 23.889], [9.864, 6.51, 19.832], [10.044, 2.643, 18.472], [1.118, 4.016, 18.622], [8.194, 9.278, 18.619], [6.408, 10.78, 23.519], [6.413, 5.534, 23.52], [0.362, 7.009, 10.141], [6.341, 1.353, 19.796], [6.409, 9.307, 22.127], [0.926, 3.972, 16.493], [1.16, 2.945, 22.421], [1.084, 7.923, 20.22], [1.159, 9.636, 23.942], [8.158, 1.578, 23.896], [4.862, 9.11, 18.548], [9.968, 1.231, 19.87], [9.908, 10.781, 23.52], [2.911, 4.056, 22.135], [9.911, 4.057, 22.134], [8.157, 9.636, 23.939], [4.664, 4.387, 23.946], [4.542, 9.476, 16.534], [2.98, 2.983, 18.326], [2.393, 10.91, 17.955], [9.824, 7.817, 18.239], [4.657, 1.578, 23.892], [9.91, 9.307, 22.13], [2.91, 9.308, 22.13], [1.184, 8.778, 16.576], [8.16, 8.195, 22.414], [2.856, 6.652, 19.757], [4.355, 1.882, 15.66], [4.659, 8.195, 22.415], [2.912, 5.531, 23.522], [1.236, 2.702, 20.291], [1.161, 6.826, 23.89], [2.574, 4.193, 14.221], [6.459, 6.524, 19.814], [6.717, 6.829, 12.03], [6.656, 5.113, 17.886], [1.102, 9.221, 18.59], [0.322, 8.496, 14.316], [8.161, 4.388, 23.946], [4.664, 2.657, 20.32], [9.908, 6.778, 21.934], [1.201, 5.422, 20.112], [8.161, 2.944, 22.422], [8.426, 9.306, 16.527], [1.16, 4.385, 23.949], [2.903, 1.529, 21.935], [4.489, 4.926, 16.308], [2.91, 6.78, 21.935], [9.906, 1.529, 21.936], [2.91, 1.467, 19.819], [4.66, 9.635, 23.943], [6.408, 1.529, 21.935], [8.321, 3.802, 18.473], [6.482, 7.895, 18.323], [1.157, 1.576, 23.894], [6.412, 6.779, 21.932], [6.413, 4.058, 22.132], [2.909, 10.782, 23.52], [8.162, 2.508, 16.738], [6.764, 7.038, 15.162], [9.928, 10.368, 18.394], [9.881, 5.116, 18.355], [6.523, 10.515, 18.143], [8.046, 2.697, 20.157], [10.161, 3.657, 14.239], [0.913, 3.826, 12.735], [5.27, 8.556, 14.478], [8.082, 5.362, 20.006], [4.678, 4.024, 18.198], [2.835, 7.35, 15.026], [2.581, 9.957, 14.621], [4.55, 3.217, 13.668], [9.432, 7.784, 15.787], [6.768, 1.365, 15.946], [6.623, 9.929, 14.834], [6.648, 5.24, 15.884], [3.213, 10.93, 16.207], [5.098, 9.655, 12.644], [4.751, 7.871, 20.29], [6.082, 2.606, 18.154], [1.272, 10.658, 20.105], [8.114, 10.695, 20.1]]}, "run_times": ["melt and quench of 2 cells with the learned potential PET-MAD, 64 runs (168 atoms): 2,200 to 5,643 s each on 4 vCPUs (AMD EPYC, Intel Xeon).", "r²SCAN relaxation, 127 runs (168 atoms): 482 to 7,716 s each on 16 vCPUs (AMD EPYC, Intel Xeon).", "HSE06 single point, 4 runs (168 atoms): 494 to 1,278 s each on 16 vCPUs (AMD EPYC, Intel Xeon)."]}